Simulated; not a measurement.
{"formula": "TbB4", "space_group": "P4/mbm", "property": "the elastic constants, and the bulk, shear and Young's moduli", "method": {"name": "small strains, starting from the crystal as relaxed in revPBE+D3", "program": "our DFT code", "run_in": "revPBE+D3", "as_run": ["Our DFT code strained the relaxed crystal, in revPBE+D3."], "in_general": "The cell is strained slightly along each independent direction, its atoms are relaxed, and the elastic constants are read from the stresses, in the ground state's own method and magnetic order. The moduli are Hill's means for a dense polycrystal at 0 K. They say how a perfect crystal gives at first, and nothing of when it yields or breaks. Our DFT code, VASP or ABINIT gives the forces and stresses, and our own scripts fit the constants to them. Outside our DFT code they also relax the atoms, and they correct VASP's stress for its cutoff.", "caveats": ["Our PAW files hold the 4f electrons of Tb in the core, as those of a trivalent ion, so its 4f moments and levels are left out unless a method treats that shell by name."]}, "notes": ["Our DFT code strained the relaxed crystal, in revPBE+D3."], "structure": {"cell": {"a": 7.046, "c": 3.99}, "sites": [["Tb", "4g", 0.1821, 0.6821, 0], ["B", "4e", 0, 0, 0.203], ["B", "4h", 0.413, 0.913, 0.5], ["B", "8j", 0.0391, 0.1765, 0.5]], "relaxed_in": "revPBE+D3", "starting_structure": "a measured one from the Crystallography Open Database"}, "values": {"bulk_modulus_in_GPa": 188, "shear_modulus_in_GPa": 155, "Young's_modulus_in_GPa": 365}, "notes_on_the_results": {"notes": ["Elastic constants in GPa (atoms relaxed under strains of about 2%, x along a and y in the plane of a and b): C₁₁ = 468, C₁₂ = 79.4, C₁₃ = 35.4, C₃₃ = 455, C₄₄ = 124, C₆₆ = 137.", "A polycrystal, by Hill's mean: bulk modulus 188 GPa, shear modulus 155 GPa, Young's modulus 365 GPa, Poisson's ratio 0.18."]}, "run_times": {"this_calculation": ["Our DFT code, revPBE+D3 relaxation in a fixed cell for the elastic constants, 4 runs (20 atoms, 1,700 k-points, 6 steps): 2.0 to 4.4 min each on 16 vCPUs (Intel Xeon), summing to 14 min."]}}